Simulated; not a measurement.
{"formula": "MnGeO", "space_group": "P1", "property": "plasma frequency and Fermi velocity", "method": {"name": "r²SCAN", "program": "The DFT code and BoltzTraP2 26.3.1", "known_error": "In our tests on 28 metals, its plasma frequencies missed the measured ones by 13% in the median and were mostly too high, most of all in the magnets Fe and FeSn, at 1.7 and 2.6 times the measured."}, "notes": ["The sums over the Fermi surface are at 300 K, without spin–orbit coupling. The plasma frequency is Drude's, unscreened. All electrons are taken to have one mean free path λ, which isn't calculated. Correlations that make electrons heavier are left out.", "These are the figures of the magnetic order that is given, and can change much with that order.", "The remaining notes are on the crystal's structure and ground state.", "Without a U, r²SCAN can turn an insulating oxide or halide with moments into a metal.", "r²SCAN can give a metal moments that are too large, or that the real one lacks, and can choose the wrong order.", "r²SCAN's large moments on Mn made several metals' volumes over 5% too large in our tests."], "caution": "Some of these results are doubtful; see the notes after them.", "structure": {"cell": {"a": 2.909, "b": 5.339, "c": 6.377, "alpha": 111.16, "beta": 91.13, "gamma": 104.53}, "sites": [["Mn", "1a", 0, 0, 0], ["Mn", "1a", 0.2824, 0.5795, 0.2205], ["Ge", "1a", 0.2257, 0.4785, 0.6322], ["Ge", "1a", 0.9628, 0.9368, 0.5538], ["O", "1a", 0.3478, 0.6971, 0.9466], ["O", "1a", 0.6434, 0.2934, 0.1195]], "relaxed_in": "r²SCAN", "starting_structure": "a calculated one from the Alexandria database"}, "values": {"plasma_frequency_eV": 3.82, "rms_fermi_velocity_1e5_m_per_s": 5.44, "resistivity_times_mean_free_path_1e-16_ohm_m2": 21.3, "lowest_plasma_frequency_eV": 0.92, "highest_plasma_frequency_eV": 5.32, "resistivity_times_mean_free_path_along_best_axis_1e-16_ohm_m2": 13.8, "resistivity_times_mean_free_path_along_worst_axis_1e-16_ohm_m2": 186}, "ground_state": {"method": "r²SCAN", "program": "dft", "energy_above_hull_meV_per_atom": 285, "magnetic_order": "antiferromagnetic"}, "notes_on_the_results": {"notes": ["The plasma frequency is 5.32 eV at 10° from b, 3.83 at 4° from a and 0.92 normal to the ab plane, with a root mean square of 3.82. On their own k-mesh, these sums have 0.28 states per eV and atom at the Fermi level.", "The resistivity times λ is 13.8 × 10⁻¹⁶ Ω m² at 9° from b, 16.0 at 6° from a and 186 normal to the ab plane, with a harmonic mean of 21.3.", "A check of the slopes at some points suggests that the interpolation makes the plasma frequency about 3% too low.", "The remaining notes are on the crystal's structure and ground state.", "The crystal's relaxation began in space group Cm with 6 atoms in the primitive cell, and didn't keep that symmetry."]}, "run_times": {"this_property": ["r²SCAN single point with band energies, 29 runs (12 atoms, 480 k-points, spin-polarised): from 42 s (bands at 320 k-points) to 5.6 min (bands at 817 k-points) on 16 vCPUs, summing to 74 min.", "BoltzTraP2, band interpolation and Boltzmann transport, 3 runs (12 atoms, 8 bands): from 5 s (244 irreducible k-points) to 15 s (1,658 irreducible k-points) on 4 vCPUs (AMD EPYC), summing to 27 s.", "BoltzTraP2, band interpolation and Boltzmann transport, 2 runs (12 atoms, 8 bands): 54 s (4,898 irreducible k-points) and 7.8 min (13,264 irreducible k-points) on 32 vCPUs.", "Together these used 24 vCPU-hours."]}}